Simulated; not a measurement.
{"formula": "CaAu2GaGe", "space_group": "P4/nmm", "property": "orbital make-up of the electronic states", "method": {"name": "r²SCAN, with Löwdin's projections of the states", "program": "our DFT code", "known_error": "In our tests on 61 crystals, our DFT code and VASP agreed within 0.05 eV on a centre and 1 point on a share nine times in ten, but another choice of orbitals often changes a share by 10 to 60% of itself, and typically moves a centre by 0.1 eV, or by 0.3 for an early metal's d and 0.7 for a metal's p."}, "notes": ["Our DFT code projects the states on free atoms' orbitals, made orthogonal by Löwdin's method, and our own script averages over energy, so counts and shares are approximate.", "A shell's centre is the mean energy of the middle 80% of its filled states, over all its element's atoms, and its marks are the means around their 10% and 90% points. Its count includes its share of the bonds, so a formally empty shell has one too.", "Energies are from the Fermi level, and states are counted down to −12 eV, or −17 for Ga 4s, Ga 4p, Ge 4s and Ge 4p. A shell may have gaps between its marks, so its centre is a mean and needn't be a level. Weight in a distant band can pull a mark far out, and the centre too.", "Densities of states are of both spins, and are converged to about 5%, except beside narrow peaks and in dips. Those at the Fermi level are averaged over about 0.1 eV, so beside a steep edge they take in its tail.", "The rest of the states lies in shells that aren't named, such as most elements' outer s, or in no orbital, as between the atoms. Most metals' empty p shells aren't projected on, so their neighbours' counts and shares take in part of that weight.", "The empty d shell of Ca is projected on for the shares, and not for the counts.", "The d shell of Ca is wide enough to take in part of the neighbours' states, so its weight at the Fermi level can be too high.", "These states are calculated without spin–orbit coupling, which would split Au 5d."], "structure": {"origin_choice": 2, "cell": {"a": 4.331, "c": 10.802}, "sites": [["Ca", "2c", 0.25, 0.25, 0.2432], ["Au", "2a", 0.75, 0.25, 0], ["Au", "2c", 0.25, 0.25, 0.6327], ["Ga", "2b", 0.75, 0.25, 0.5], ["Ge", "2c", 0.25, 0.25, 0.8635]], "relaxed_in": "r²SCAN", "starting_structure": "a calculated one from the Open Quantum Materials Database"}, "values": {"filled_shells": {"Au 5d": {"electrons_per_atom": 9.6, "centre_eV": -5.24, "lower_mark_eV": -6.5, "upper_mark_eV": -3.6}, "Ga 4s": {"electrons_per_atom": 1.3, "centre_eV": -6.47, "lower_mark_eV": -9.5, "upper_mark_eV": -1.7}, "Ga 4p": {"electrons_per_atom": 2.5, "centre_eV": -3.34, "lower_mark_eV": -7.7, "upper_mark_eV": -0.4}, "Ge 4s": {"electrons_per_atom": 1.7, "centre_eV": -8.81, "lower_mark_eV": -10.7, "upper_mark_eV": -2.3}, "Ge 4p": {"electrons_per_atom": 3.4, "centre_eV": -3.36, "lower_mark_eV": -6.5, "upper_mark_eV": -0.5}}, "states_at_the_fermi_level_per_eV_per_atom": 0.41, "mean_states_per_eV_per_atom_in_ranges_from_the_fermi_level": {"−1.5 to 0 eV": 0.42, "−0.3 to 0 eV": 0.41, "0 to 0.3 eV": 0.35, "0 to 1.5 eV": 0.29}, "shares_at_the_fermi_level_percent": {"Ge 4p": 31, "Ga 4p": 21, "Ca 3d": 19, "Au 5d": 13, "Ga 4s": 3, "Ge 4s": 2, "the rest": 11}, "states_at_the_fermi_level_per_eV_per_atom_of_its_element": {"Ca 3d": 0.39, "Au 5d": 0.13, "Ga 4s": 0.055, "Ga 4p": 0.44, "Ge 4s": 0.047, "Ge 4p": 0.63}}, "ground_state": {"method": "r²SCAN", "program": "our DFT code", "energy_above_hull_meV_per_atom": 20, "magnetic_order": "none"}, "notes_on_the_results": {"notes": ["Within 1.5 eV of the Fermi level the density of states, per eV and atom and averaged over about 0.1 eV, is highest (0.48) at −0.40 eV. It stays above half of that from −2.68 to +1.48 eV, which reaches beyond those 1.5 eV. Within 1.5 eV of the Fermi level it is lowest (0.24) at the upper end of that range."]}, "run_times": {"this_property": ["Our DFT code, r²SCAN single point with density of states, 2 runs (10 atoms, 256 k-points, 1,350-point k-mesh for the density of states): 17 to 27 s each on 16 vCPUs (AMD EPYC).", "Of these, the runs added for the analysis of the shells (methods run: r²SCAN) used 7.2 vCPU-minutes.", "Of these, the runs added for the analysis of the Fermi level (methods run: r²SCAN) used 4.5 vCPU-minutes.", "A calculation may also rest on runs that weren't added for it."]}}